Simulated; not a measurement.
{"formula": "RbAg2NbCl8", "space_group": "P-1", "property": "spin–orbit splittings at the band edges", "method": {"name": "r²SCAN with spin–orbit coupling", "program": "dft", "known_error": "In our tests on 11 semiconductors with no atom heavier than tellurium, r²SCAN's split-off energies were typically 5% under the measured ones (in Carrier and Wei, arXiv:cond-mat/0403409), while its gaps are usually too narrow, and its spin splittings have had only one test against measurement (Sakano et al., arXiv:1205.3005)."}, "notes": ["The bands, and so the gap, were made self-consistent with spin–orbit coupling, with no atom moved.", "The crystal has an inversion, which with time reversal keeps every level twofold, so no band's spins are split.", "Coordinates of k are in the reciprocal axes of the conventional cell.", "The remaining notes are on the crystal's structure and ground state.", "r²SCAN+rVV10 puts Cu's and Ag's filled d levels too high, so such a compound's gap is typically 1 to 2 eV too narrow, and can close."], "caution": "The crystal's structure or ground state is in some doubt; see the notes after the results.", "structure": {"cell": {"a": 6.192, "b": 6.732, "c": 8.345, "alpha": 72.11, "beta": 82.76, "gamma": 84.07}, "sites": [["Rb", "1a", 0, 0, 0], ["Ag", "2i", 0.489, 0.4939, 0.8048], ["Nb", "1g", 0, 0.5, 0.5], ["Cl", "2i", 0.0448, 0.5149, 0.7775], ["Cl", "2i", 0.1637, 0.8197, 0.3833], ["Cl", "2i", 0.3426, 0.3079, 0.4932], ["Cl", "2i", 0.5053, 0.7999, 0.9263]], "relaxed_in": "r²SCAN+rVV10", "starting_structure": "a calculated one from the Alexandria database"}, "values": {"r²SCAN_gap_without_the_coupling_eV": 0.4, "r²SCAN_gap_with_the_coupling_eV": 0.39, "valence_top_at": "zone-boundary point k = (0.5, 0, 0.5)", "conduction_bottom_at": "zone-boundary point k = (0.5, 0, 0.5)", "valence_spin_splitting_meV": 0, "valence_spin_splitting_coefficient_α_eV_Å": 0, "conduction_spin_splitting_meV": 0, "conduction_spin_splitting_coefficient_α_eV_Å": 0}, "ground_state": {"method": "r²SCAN+rVV10", "program": "dft", "energy_above_hull_meV_per_atom": 90, "magnetic_order": "none"}, "notes_on_the_results": {"notes": ["Without the coupling, neither edge is a threefold level that lies clear of the other bands, so no split-off energy is given.", "The remaining notes are on the crystal's structure and ground state.", "The crystal's relaxation moved far from the starting structure."]}, "run_times": {"this_property": ["r²SCAN single point (12 atoms, 36 k-points): 14 s on 4 vCPUs (Intel Xeon).", "r²SCAN single point (12 atoms, 120 k-points): 11 s on 16 vCPUs (Intel Xeon).", "r²SCAN single point with band energies, 3 runs (12 atoms, 75 k-points): from 19 s (bands at 230 k-points) to 22 s (bands at 24 k-points) on 16 vCPUs (Intel Xeon), summing to 61 s.", "r²SCAN+SOC single point with band energies (12 atoms, 48 k-points, with a search for the band edges over many further k-points): 26 s on 16 vCPUs (Intel Xeon).", "Together these used 27 vCPU-minutes."]}}